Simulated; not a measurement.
{"formula": "Hg(AsF6)Br", "space_group": "P1", "property": "refractive index and optical absorption", "method": {"name": "r²SCAN+rVV10 by independent particles, moved to HSE06's gap, without excitons, local fields, phonons or spin–orbit coupling", "program": "dft", "known_error": "In our tests on 54 crystals with direct gaps over 1.2 eV, it missed the refractive index measured below the gap by 3% on average, while Abbe numbers were about a quarter too high, and absorption near the edge was often only half the measured."}, "notes": ["If p, d or f levels of Hg form a band edge, spin–orbit coupling mixes them, which can brighten a weak or forbidden transition, though not one that parity forbids, and can shrink the spread between polarisations.", "The onsets share the error of HSE06's gap. In our tests on 150 semiconductors to which it gave 1 to 4 eV, HSE06 missed the measured gap by 0.3 eV on average, and was up to about 1 eV too narrow in ionic ones.", "The remaining notes are on the crystal's structure and ground state.", "The gap of a halide in r²SCAN+rVV10 is typically 25 to 35% too narrow, by our tests."], "caution": "Some of these results are doubtful; see the notes after them.", "values": {"refractive_index_at_long_wavelengths": 1.76, "electronic_permittivity": 3.1, "refractive_index_at_589_nm": 1.83, "refractive_index_at_589_nm_by_polarisation": {"at 29° from b": 1.6, "at 24° from c": 1.68, "along a": 2.15}, "birefringence_at_long_wavelengths": 0.442, "birefringence_at_589_nm": 0.555, "abbe_number": 14, "onset_of_direct_absorption_at_1_per_μm_eV": 3.5, "onset_above_band_gap_eV": 0.42, "onset_of_direct_absorption_at_10_per_μm_eV": 3.82, "direct_absorption_at_589_nm_per_μm": 0, "efficiency_of_an_ideal_solar_cell_0.5_μm_thick_by_direct_absorption_percent": 1.4}, "structure": {"cell": {"a": 4.637, "b": 5.338, "c": 5.906, "alpha": 93.18, "beta": 89.72, "gamma": 100.27}, "sites": [["Hg", "1a", 0, 0, 0], ["As", "1a", 0.9857, 0.4416, 0.6173], ["Br", "1a", 0.4847, 0.9215, 0.1625], ["F", "1a", 0.1316, 0.3633, 0.3584], ["F", "1a", 0.1936, 0.7472, 0.6295], ["F", "1a", 0.2665, 0.3303, 0.7605], ["F", "1a", 0.7074, 0.5467, 0.4842], ["F", "1a", 0.7846, 0.1314, 0.6291], ["F", "1a", 0.8455, 0.511, 0.887]], "relaxed_in": "r²SCAN+rVV10", "starting_structure": "a calculated one from the Alexandria database"}, "ground_state": {"method": "r²SCAN+rVV10", "program": "dft", "energy_above_hull_meV_per_atom": 0, "magnetic_order": "none"}, "notes_on_the_results": {"notes": ["Every transition is moved up by 0.91 eV, which makes the least direct gap 3.34 eV, as in HSE06. The band gap in HSE06 is 3.08 eV, and without phonons nothing is absorbed between the two.", "The transition across r²SCAN+rVV10's least direct gap, at Γ, is weak: its Kane energy 2|p|²/m is 0.26 eV, as a mean over polarisations. The first transition at that point whose mean Kane energy is 1 eV or more lies 0.45 eV higher.", "Some polarisation reaches 1 per μm at 3.37 eV, and at 3.60 eV all of them do, a spread of 0.23 eV. The first polarisation lies at 38° from c and the last at 31° from b, 70° apart.", "Up to 10 eV, the mean ε₂, smoothed by 0.1 eV, has peaks of 4.4 at 4.2 eV, 1.7 at 5.8 eV and 1.4 at 6.8 eV.", "Sunlight (AM1.5G) offers 1.5 mA/cm² above the band gap of 3.08 eV, of which a film 500 nm thick on a mirror, with no reflection at its front, absorbs 0.5 by direct transitions. With only the radiative loss of a perfect absorber with that gap, a film's efficiency would be 1.4%.", "Spin–orbit coupling, which is left out, narrows the least direct gap by 0.08 eV, and may move the onsets by as much."]}, "run_times": {"this_property": ["HSE06 single point with band energies (9 atoms, 60 k-points, bands at 6 k-points): 13 s on 16 vCPUs (AMD EPYC).", "r²SCAN+rVV10 single point with independent-particle optics (9 atoms, 120 k-points, 60-point k-mesh for the optics, 73 bands, k·p interpolation between the k-points): 68 s on 4 vCPUs (Intel Xeon).", "r²SCAN+rVV10 single point with independent-particle optics (9 atoms, 120 k-points, 1 k-point for the optics, 14 empty bands): 21 s on 4 vCPUs (AMD EPYC).", "Together these used 9.4 vCPU-minutes."]}}